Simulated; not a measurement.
{"molecule": "TiCl3Br", "what": "The cross section and rate for the ionisation of bromotrichlorotitanium by electrons, with its polarisability, in the gas", "formula": "BrCl3Ti", "about": "Each species is calculated as one molecule in vacuum, in its lowest form found. Molecules are chosen to fill series, and some have never been made.", "series": ["The ions of MCl3Br, in the gas", "The ions of TiCl3X, in the gas", "The ions of TiClₙBr, in the gas", "The ions of TiCl₄₋ₙBrₙ, in the gas"], "method": {"structure": "The lowest form found of the neutral, a singlet, from starts that the learned potential OrbMol-v2 proposed. It was relaxed in ωB97X-D3(BJ), in PySCF.", "cross_section": "The binary-encounter-Bethe (BEB) model of Kim and Rudd (Phys. Rev. A 50, 3954), a formula with no fitted constant, on the binding and kinetic energies of Hartree–Fock orbitals from PySCF 2.15.1. Those are in def2-TZVP. The level with the largest share (94%) of the orbital that ωB97X-D3(BJ)'s ion lacks is moved to ωB97M-V's vertical ionisation energy, as is any that lies above that, and the others keep Hartree–Fock's energies, which are often too deep. The rates depend strongly on those levels, so they're rougher than the peak. It's the total over all the ions that a collision gives, but leaves out excitation followed by autoionisation. Orbitals of like energies are listed together. Atoms beyond Ne have that basis uncontracted, and SBKJC core potentials, after Huo and Kim (Chem. Phys. Lett. 319, 576). Ionisation from those cores is left out.", "on_G₀W₀'s_levels": "The same sum, on ωB97X-D3(BJ)'s orbitals in that basis, with their binding energies from PySCF's G₀W₀ (density-fitted, by analytic continuation), and with no level moved. Each estimates a band of the photoelectron spectrum, without spin–orbit coupling, though beyond about 20 eV a real band often breaks up into satellites. Levels that DFT puts deeper than 40 eV only keep DFT's energies, and are marked so. A level's make-up is Löwdin's, in the free atoms' orbitals.", "dipole_and_polarisability": "ωB97M-V without its VV10 term, in PySCF, with all electrons in x2c-TZVPPall and diffuse functions. The polarisability is the electronic part alone, from the dipole in small static fields."}, "checks_against_measurements": ["On 1 measured peak cross section of a transition metal's compound, BEB on Hartree–Fock's levels is off by 0.30 Å² (2.0%), but that is too few to judge. BEB on G₀W₀'s levels is off by 9.7%.", "The rates, and the cross sections away from the peak, aren't checked.", "On 23 measured first photoelectron bands of transition metals' compounds (mostly closed shells), G₀W₀ is off by a mean of 0.25 eV (2.6%) and at most 0.7 eV, which passes the limit of 5% that was set beforehand. Their deeper levels aren't checked.", "On 16 measured polarisabilities (of hydrides, halides, three metallocenes and OsO4), ωB97M-V is off by a mean of 0.31 Å³ (3.6%), which passes the limit of 6% that was set beforehand, as do its trends. It had no case like this one, so this counts as unchecked."], "vertical_ionisation_energy_eV": {"ωB97M-V": 11.11, "PBE0-D3(BJ)": 10.91, "r²SCAN-D4": 10.74, "B2GP-PLYP-D3(BJ)": 11.07, "CCSD(T)": 11.15}, "Hartree–Fock_orbitals_[binding_eV,kinetic_eV,electrons]": [[12.1, 20.2, 4, "moved to the ionisation energy"], [12.8, 24.4, 2], [13.7, 22.3, 4], [14.0, 25.5, 4], [14.3, 23.9, 4], [15.0, 33.7, 4], [15.4, 24.7, 2], [28.5, 14.8, 2], [29.9, 16.9, 4], [30.3, 15.1, 2], [55.2, 66.5, 6], [85.7, 37.7, 2]], "BEB_cross_section_Å²": {"12 eV": 0.23, "15 eV": 1.6, "20 eV": 5.65, "30 eV": 10.7, "50 eV": 14.6, "70 eV": 15.4, "100 eV": 14.8, "200 eV": 11.6, "500 eV": 6.69, "1000 eV": 4.03}, "its_peak": {"eV": 71, "Å²": 15.4}, "BEB_rate_coefficient_for_Maxwellian_electrons_m³_per_s": {"kT = 2 eV": {"value": 2.4e-16, "with_the_methods'_highest_and_lowest_ionisation_energies": [2.3e-16, 2.7e-16]}, "kT = 3 eV": {"value": 2.4e-15, "with_the_methods'_highest_and_lowest_ionisation_energies": [2.4e-15, 2.7e-15]}, "kT = 5 eV": {"value": 1.9e-14, "with_the_methods'_highest_and_lowest_ionisation_energies": [1.9e-14, 2e-14]}, "kT = 10 eV": {"value": 1e-13, "with_the_methods'_highest_and_lowest_ionisation_energies": [1e-13, 1.1e-13]}}, "on_G₀W₀'s_levels": {"G₀W₀_levels_[binding_eV,kinetic_eV,electrons,make-up]": [[11.3, 21.1, 4, "67% Br 4p, 31% Cl 3p"], [11.9, 24.7, 2, "100% Cl 3p"], [12.7, 22.5, 4, "73% Cl 3p, 20% Br 4p"], [12.7, 25.0, 2, "59% Br 4p, 35% Cl 3p"], [13.0, 29.7, 2, "58% Cl 3p, 20% Br 4p"], [13.2, 26.6, 4, "78% Cl 3p"], [13.6, 37.2, 4, "77% Cl 3p"], [14.0, 25.3, 2, "84% Cl 3p"], [24.5, 15.2, 2, "89% Br 4s"], [25.1, 17.1, 4, "93% Cl 3s"], [25.6, 15.1, 2, "82% Cl 3s"], [47.2, 65.3, 6, "98% Ti 3p", "DFT's"], [72.5, 37.1, 2, "98% Ti 3s", "DFT's"]], "BEB_cross_section_Å²": {"12 eV": 0.166, "15 eV": 2.46, "20 eV": 6.93, "30 eV": 12.5, "50 eV": 16.6, "70 eV": 17.3, "100 eV": 16.6, "200 eV": 12.8, "500 eV": 7.39, "1000 eV": 4.44}, "its_peak": {"eV": 68, "Å²": 17.3}, "BEB_rate_coefficient_for_Maxwellian_electrons_m³_per_s": {"kT = 2 eV": 3.1e-16, "kT = 3 eV": 3.1e-15, "kT = 5 eV": 2.3e-14, "kT = 10 eV": 1.2e-13}, "agreement": "Its first level, at 11.33 eV, is 1% above ωB97M-V's vertical ionisation energy without its spin–orbit shift. Its peak is 13% above that on Hartree–Fock's levels, and its rate at kT = 3 eV is 28% above theirs."}, "in_ωB97M-V": {"dipole_moment_D": 0.13, "mean_polarisability_Å³": 15.1}, "atoms_in_ωB97X-D3(BJ)_Å": "Ti 0.000 0.000 0.000; Cl 0.082 1.504 1.542; Cl -0.539 -1.898 0.868; Cl -1.462 0.560 -1.482; Br 2.066 -0.182 -1.000", "run_times": ["ωB97X-D3(BJ) relaxations of a neutral species, with its vibrations, and its single points in four functionals and with spin–orbit coupling, and its ions at that structure, its Hartree–Fock orbitals and its dipole in small fields, in PySCF (5 atoms): 758 s on 4 vCPUs (Intel Xeon).", "ωB97X-D3(BJ) single points of a neutral and its cation, with the neutral's Hartree–Fock orbitals and G0W0 levels, in PySCF (5 atoms): 136 s on 4 vCPUs (Intel Xeon)."]}